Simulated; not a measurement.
{"formula": "VPd5Ag2", "space_group": "I4/mmm", "property": "magnetic moments under pressure", "method": {"name": "r²SCAN, from cells of slightly less and more volume with the shape and atoms relaxed, at 0 K", "program": "dft", "known_error": "In our tests of r²SCAN on three strongly magnetic metals, the net moment's fall with pressure was within 12% of the measured one in two of them, but three times too small in YFe₂, and in 29 crystals whose d ln m/d ln V was 1 or more, another meta-GGA found no magnetic order in half, and typically differed by a factor of two in the rest."}, "notes": ["The remaining notes are on the crystal's structure and ground state.", "r²SCAN can give a metal moments that are too large, or that the real one lacks, and can choose the wrong order."], "values": {"log_moment_slope_with_log_volume": 1.5, "hydrostatic_bulk_modulus_GPa": 156}, "structure": {"cell": {"a": 3.968, "c": 15.535}, "sites": [["V", "2a", 0, 0, 0], ["Pd", "2b", 0, 0, 0.5], ["Pd", "8g", 0, 0.5, 0.1179], ["Ag", "4e", 0, 0, 0.2507]], "relaxed_in": "r²SCAN", "starting_structure": "a calculated one from the Alexandria database"}, "ground_state": {"method": "r²SCAN", "program": "dft", "energy_above_hull_meV_per_atom": 5, "magnetic_order": "antiferromagnetic"}, "notes_on_the_results": {"notes": ["With 2% less and more volume (steps of 0.02 in ln V), and the shape and atoms relaxed, in the same magnetic order, the pressure changes by +3.30 and −2.95 GPa, which is a bulk modulus of 156 GPa. Each 1% of volume changes a by 0.33% and c by 0.34%.", "The integral of the spin density's size, which is 0.26 μB per atom, changes by −3.10% when squeezed and by +2.92% when stretched, so d ln m/d ln V is 1.50."]}, "run_times": {"this_property": ["r²SCAN relaxation in a fixed cell, 8 runs (16 atoms, 420 k-points, spin-polarised): from 31 s (2 steps) to 51 s (3 steps) on 16 vCPUs (AMD EPYC), summing to 5.7 min."]}}